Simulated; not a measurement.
{"formula": "CaEu(OH)2Cl2", "space_group": "P3m1", "property": "Mössbauer parameters", "of": {"nucleus": "151Eu"}, "method": {"name": "r²SCAN", "program": "dft", "known_error": "In our tests its isomer shifts missed 26 measured ones by 1.3 mm/s on average, of a range of 14."}, "notes": ["The parameters are for atoms at rest. Velocities are for the γ ray of 21.54 keV. The coupling is eQVzz, for the ground level's tabulated quadrupole moment Q of +903 mb (Stone, IAEA, INDC(NDS)-0833, 2021).", "The isomer shift is against EuF₃, from the density at the nucleus by a straight line that is fitted to the measured shifts of 26 sites. It spreads the shifts of Eu(II) about half as widely again as they are measured. For Eu(III) it has held only in oxides and a fluoride. Beside Cl and Br, r²SCAN left that ion partly divalent, and its shift 4 mm/s too low. We haven't compared this nucleus's calculated couplings with measured ones.", "Spin–orbit coupling is left out, which can move the gradients at and beside Eu. In our tests it moved some heavy elements' by next to nothing, and Bi's in Bi₂Se₃ by over half.", "The gradients are those of the magnetic state, whose order, uneven filling of the orbitals or slight distortion can give a site a gradient or an asymmetry that the structure's symmetry forbids.", "The remaining notes are on the crystal's structure and ground state.", "r²SCAN can make the volume of a compound of divalent Eu 5% too small.", "r²SCAN puts europium's filled 4f states too high, so the real gap may be much wider than r²SCAN's.", "r²SCAN can choose the wrong magnetic order, or give one to a crystal that really has none."], "caution": "The crystal's structure or ground state is in some doubt; see the notes after the results.", "values": {"sites": {"Eu": {"isomer_shift_mm_per_s": -12.6, "quadrupole_coupling_mm_per_s": 18.58, "Vzz_1e21_V_per_m2": 14.8, "asymmetry": 0, "Vzz_axis": "along c"}}}, "structure": {"cell": {"a": 3.987, "c": 9.823}, "sites": [["Ca", "1a", 0, 0, 0], ["Eu", "1b", "1/3", "2/3", 0.5002], ["O", "1c", "2/3", "1/3", 0.4258], ["O", "1c", "2/3", "1/3", 0.9407], ["H", "1c", "2/3", "1/3", 0.3274], ["H", "1c", "2/3", "1/3", 0.8423], ["Cl", "1a", 0, 0, 0.695], ["Cl", "1b", "1/3", "2/3", 0.1814]], "relaxed_in": "r²SCAN", "starting_structure": "a calculated one from the Open Quantum Materials Database"}, "ground_state": {"method": "r²SCAN", "program": "dft", "energy_above_hull_meV_per_atom": 9, "magnetic_order": "ferromagnetic", "kind_of_order_is_decided_in_this_method": false}, "notes_on_the_results": {"notes": ["No hyperfine field is given, since in our tests at Eu and Gd its contact part was 3 to 8 times the whole measured field.", "The remaining notes are on the crystal's structure and ground state.", "The magnetic order is undecided, since the lowest states are too close to rank with confidence.", "The gap depends on the order: in r²SCAN and on the same k-points, another state, with opposed spins and no net moment, has a gap that is 0.07 eV wider."]}, "run_times": {"this_property": ["r²SCAN single point with electric field gradients (8 atoms, 400 k-points, spin-polarised): 51 s on 4 vCPUs (Intel Xeon)."]}}